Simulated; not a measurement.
{"formula": "Pu3Br3Cl5", "space_group": "P-62m", "property": "refractive index and optical absorption", "method": {"name": "r²SCAN+rVV10 by independent particles, moved to HSE06's gap, without excitons, local fields, phonons or spin–orbit coupling", "program": "dft"}, "notes": ["The remaining notes are on the crystal's structure and ground state.", "A partly filled 5f shell has several states in r²SCAN, and a calculation can end in one that is up to 0.1 eV per atom above the lowest, with another gap and another ranking of the magnetic orders. In our tests, r²SCAN's volumes for metals with moments on plutonium ran from 6% too small to 10% too large. In our tests, r²SCAN put plutonium's dihalides, Pu₂Cl₅ and Pu₂Br₅ 50 to 150 meV per atom below mixtures of the metal and the trihalide. That is doubtful, since a study of the phase diagram of Pu and PuCl₃ found no lower chloride (Los Alamos report LADC-5728).", "The ground state's moments on plutonium are the spins alone, without the orbital moments that spin–orbit coupling brings. The real moments on plutonium, and their order, may be quite different, and in many such metals they vanish.", "r²SCAN puts the filled 5f levels of plutonium too high and the empty ones too low, so the real gap may be much wider than r²SCAN's, as it was by 1.5 to 2 eV in our tests of three dioxides.", "r²SCAN+rVV10 can choose the wrong magnetic order, or give one to a crystal that really has none."], "caution": "Some of these results are doubtful; see the notes after them.", "values": {"refractive_index_at_589_nm": null, "onset_of_direct_absorption_at_1_per_μm_eV": null}, "structure": {"cell": {"a": 8.726, "c": 5.719}, "sites": [["Pu", "3f", 0.3617, 0, 0], ["Br", "3g", 0.3922, 0, 0.5], ["Cl", "2c", "1/3", "2/3", 0], ["Cl", "3f", 0.7375, 0, 0]], "relaxed_in": "r²SCAN+rVV10", "starting_structure": "a calculated one from the Alexandria database"}, "ground_state": {"method": "r²SCAN+rVV10", "program": "dft", "energy_above_hull_meV_per_atom": 93, "magnetic_order": "antiferromagnetic"}, "notes_on_the_results": {"notes": ["The unshifted direct gap is under 0.15 eV. The dipoles grow as one over that gap, and a shift doesn't shrink them, so the absorption near the edge can be far too high. So none of the figures in these notes is given as a value.", "Optical spectrum by independent particles, in the DFT code with r²SCAN+rVV10, without excitons, local fields, phonons or spin–orbit coupling. Every transition is moved up by 0.10 eV, which makes the least direct gap 0.19 eV, as in HSE06. The band gap in HSE06 is 0.16 eV, and without phonons nothing is absorbed between the two.", "The transition across r²SCAN+rVV10's least direct gap is weak: its Kane energy 2|p|²/m is 0.01 eV, as a mean over polarisations (0.02 across c and 0.00 along c). That is summed over the 2 transitions within about 0.03 eV of the lowest. No transition at that point up to 3.0 eV higher has a mean Kane energy of 1 eV. But absorption is strong just above that gap, from transitions at other k-points, so this one doesn't describe the edge, which is given no Kane energy.", "Averaged over polarisations, absorption reaches 1 per μm (10⁴ cm⁻¹) at 0.19 eV, which is 0.03 eV above the band gap of 0.16 eV, and 10 per μm at 0.21 eV. At 589 nm (2.10 eV) it is 0.02 per μm.", "Some polarisation reaches 1 per μm at 0.19 eV, but from 1.73 to 2.36 eV none does, and only at 2.93 eV do they all. So no spread is given. By axis, it is first reached at 0.19 eV across c and 2.93 eV along c. In between, the strongest absorption falls back to 0.00 per μm, at 0.70 eV.", "Up to 7 eV, the mean ε₂, smoothed by 0.1 eV, has peaks of 0.63 at 1.5 eV, 0.88 at 2.7 eV and 1.5 at 3.9 eV.", "With the ions held, the mean permittivity is 19.20 in the static limit, for a long-wave index of 4.38 and a birefringence of 3.199. At 589 nm the mean refractive index is 1.96 (1.89 across c and 2.08 along c), with a birefringence of 0.185. That photon's energy lies above the direct gap, so the index there is the real part of a complex one, and can change fast with the wavelength. The mean index rises by 0.2252 from 656 to 486 nm, for an Abbe number of 4.3, which doesn't count, since the crystal absorbs at or near those wavelengths.", "Sunlight (AM1.5G) offers 69.0 mA/cm² above the band gap of 0.16 eV, of which a film 500 nm thick on a mirror, with no reflection at its front, absorbs 27.4. With only the radiative loss of a perfect absorber with that gap, the film's efficiency would be 0.1%.", "The shift exceeds the gap that it corrects, so the strength of the absorption near the edge is uncertain. In a magnet one shift for all transitions is crude, and those within an ion's own shell, which colour many such crystals, are missing. With Pu, spin–orbit coupling could lower the edge by anything from almost nothing to about 1.2 eV, and no value from this spectrum is corrected for that. If p, d or f levels of Pu form a band edge, spin–orbit coupling mixes them, which can brighten a weak or forbidden transition, though not one that parity forbids, and can shrink the spread between polarisations. r²SCAN+rVV10 misplaces the f levels of Pu, so the transitions from or to them are unreliable."], "on_the_method": {"known_error": "Our tests don't cover a spectrum that fails its checks."}}, "run_times": {"this_property": ["HSE06 single point with band energies, 3 runs (22 atoms, 18 k-points, bands at 3 k-points, spin-polarised): 3.6 min to 7.0 h each on 32 vCPUs, summing to 7.3 h.", "PBEsol+U single point, 2 runs (22 atoms, 2×2×2 k-mesh, spin-polarised): 54 s to 2.8 min each on 4 vCPUs (Intel Xeon).", "PBEsol+U search for the lowest filling of the orbitals (22 atoms, 2×2×2 k-mesh, spin-polarised, light settings): 13 min on 16 vCPUs (Intel Xeon).", "HSE06 single point with band energies, with its SCF unconverged (22 atoms, 18 k-points, bands at 3 k-points, spin-polarised): 7.7 h on 32 vCPUs (Intel Xeon).", "r²SCAN+rVV10 single point with independent-particle optics, stopped by an error (22 atoms, 180 k-points, 201 empty bands, spin-polarised): 4.3 min on 16 vCPUs (Intel Xeon).", "r²SCAN+rVV10 single point with independent-particle optics, 2 runs (22 atoms, 180 k-points, spin-polarised): 57 s (1 k-point for the optics, 102 empty bands) and 94 min (201 empty bands, k·p interpolation between the k-points) on 16 vCPUs.", "Together these used 507 vCPU-hours."]}}